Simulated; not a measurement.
{"formula": "USi2", "space_group": "I4_1/amd", "property": "plasma frequency and Fermi velocity", "method": {"name": "r²SCAN", "program": "The DFT code and BoltzTraP2 26.3.1", "known_error": "In our tests on 28 metals, its plasma frequencies missed the measured ones by 13% in the median and were mostly too high, most of all in the magnets Fe and FeSn, at 1.7 and 2.6 times the measured."}, "notes": ["BoltzTraP2 interpolated the bands from 7232 irreducible k-points. The sums over the Fermi surface are at 300 K, without spin–orbit coupling, averaged over magnetic domains. The plasma frequency is Drude's, unscreened. All electrons are taken to have one mean free path λ, which isn't calculated. Correlations that make electrons heavier are left out.", "In reality an actinide's 5f bands are much changed by spin–orbit coupling and by correlation, which are left out, so these figures are only a rough guide wherever those bands reach the Fermi level.", "These are the figures of the magnetic order that is given, and can change much with that order.", "The remaining notes are on the crystal's structure and ground state.", "A real form can lie above another if it is made at high pressure or temperature. DFT can also misrank two forms, as r²SCAN puts rutile above anatase, and hcp Co above bcc.", "A partly filled 5f shell has several states in r²SCAN, and a calculation can end in one that is up to 0.1 eV per atom above the lowest, with another gap and another ranking of the magnetic orders. In our tests, r²SCAN's volumes for metals with moments on uranium ran from 4% too small to 7% too large.", "DFT can miss strong correlation in the 5f bands of uranium, so the real states at the Fermi level may be quite different.", "r²SCAN can give a metal moments that are too large, or that the real one lacks, and can choose the wrong order."], "caution": "The crystal's structure or ground state is in some doubt; see the notes after the results.", "values": {"plasma_frequency_eV": 2.24, "rms_fermi_velocity_1e5_m_per_s": 2.34, "resistivity_times_mean_free_path_1e-16_ohm_m2": 25.3, "lowest_plasma_frequency_eV": 2.05, "highest_plasma_frequency_eV": 2.57, "resistivity_times_mean_free_path_along_best_axis_1e-16_ohm_m2": 20.4, "resistivity_times_mean_free_path_along_worst_axis_1e-16_ohm_m2": 28.8}, "structure": {"origin_choice": 2, "cell": {"a": 3.949, "c": 14.396}, "sites": [["U", "4a", 0, 0.75, 0.125], ["Si", "8e", 0, 0.25, 0.2929]], "relaxed_in": "r²SCAN", "starting_structure": "a calculated one from the Materials Project"}, "ground_state": {"method": "r²SCAN", "program": "dft", "energy_above_hull_meV_per_atom": 11, "magnetic_order": "antiferromagnetic", "kind_of_order_is_decided_in_this_method": false}, "notes_on_the_results": {"notes": ["The plasma frequency is 2.05 eV in the ab plane and 2.57 along c, with a root mean square of 2.24. On their own k-mesh, these sums have 0.65 states per eV and atom at the Fermi level.", "The resistivity times λ is 28.8 × 10⁻¹⁶ Ω m² in the ab plane and 20.4 along c, with a harmonic mean of 25.3.", "The remaining notes are on the crystal's structure and ground state.", "The crystal lies 11 meV per atom above another structure of this formula, a measured one (COD 1539905) in space group P6/mmm.", "The ground state's moments on uranium are the spins alone, without the orbital moments that spin–orbit coupling brings. The real moments on uranium, and their order, may be quite different, and in many such metals they vanish.", "The magnetic order is undecided, since the lowest states are too close to rank with confidence.", "In its magnetic order, a distortion strains the crystal by up to 1.1% and shifts atoms by up to 0.02 Å, which is averaged out in the structure that is given."]}, "run_times": {"this_property": ["r²SCAN single point with band energies, 33 runs (24 atoms, 288 k-points, spin-polarised): from 59 s (bands at 56 k-points) to 3.0 min (bands at 452 k-points) on 16 vCPUs (AMD EPYC), summing to 78 min.", "BoltzTraP2, band interpolation and Boltzmann transport, 5 runs (24 atoms): from 6 s (32 bands, 56 irreducible k-points) to 57 s (34 bands, 2,655 irreducible k-points) on 4 vCPUs (AMD EPYC), summing to 90 s.", "BoltzTraP2, band interpolation and Boltzmann transport (24 atoms, 34 bands, 7,232 irreducible k-points): 3.0 min on 32 vCPUs (AMD EPYC).", "Together these used 22 vCPU-hours."]}}